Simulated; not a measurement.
{"series": "Exchange of Et in MEt3 with H2O, in the gas", "what_changes": "the central atom, M", "about": "These values are gathered from the members' own records, and the series may have further members that aren't given here. A pair of members is compared in the methods that have both. The methods disagree on it if two put it in opposite orders, each by more than any stated margin, and it's otherwise too close to tell if one is within that margin. Signs are counted likewise. A percentage is null where the mean size is within the margin. Agreement between methods doesn't show that they're right.", "quantities": [{"quantity": "the reaction's enthalpy at 298 K, in kJ/mol", "methods_and_checks": ["Single points, in Gaussian bases, on PBE0-D3(BJ) structures, with shared vibrational and spin–orbit terms. CCSD(T) is in a triple-zeta basis, with MP2's correction to quadruple zeta. A member may never have been made. The check that follows covers only the members that are marked as within it. On 30 measured exchange enthalpies (nearly all the mean, per ligand, of replacing all of a centre's halides, methyls or hydrides with HF or water), ωB97M-V is off by a mean of 5 kJ/mol (11%), and passes the marks that were set beforehand."], "members": [{"member": "ScEt3", "ωB97M-V": -197.1, "PBE0-D3(BJ)": -191.6, "r²SCAN-D4": -197.7, "ωB97M(2)": -201.4, "CCSD(T)": -196.9}, {"member": "LaEt3", "ωB97M-V": -193.5, "PBE0-D3(BJ)": -182.6, "r²SCAN-D4": -188.6, "ωB97M(2)": -194.0, "CCSD(T)": -188.8}, {"member": "BEt3", "note": "It's within the check.", "ωB97M-V": -133.3, "PBE0-D3(BJ)": -130.4, "r²SCAN-D4": -137.0, "ωB97M(2)": -136.1, "CCSD(T)": -134.9}, {"member": "AlEt3", "ωB97M-V": -151.6, "PBE0-D3(BJ)": -145.5, "r²SCAN-D4": -156.5, "ωB97M(2)": -153.3, "CCSD(T)": -154.2}, {"member": "GaEt3", "ωB97M-V": -88.5, "PBE0-D3(BJ)": -85.8, "r²SCAN-D4": -95.8, "ωB97M(2)": -92.5, "CCSD(T)": -89.2}, {"member": "InEt3", "ωB97M-V": -77.9, "PBE0-D3(BJ)": -74.8, "r²SCAN-D4": -88.4, "ωB97M(2)": -82.1, "CCSD(T)": -77.6}, {"member": "PEt3", "ωB97M-V": -40.8, "PBE0-D3(BJ)": -33.4, "r²SCAN-D4": -42.4, "ωB97M(2)": -39.1, "CCSD(T)": -35.3}, {"member": "AsEt3", "ωB97M-V": -25.4, "PBE0-D3(BJ)": -19.8, "r²SCAN-D4": -29.6, "ωB97M(2)": -24.9, "CCSD(T)": -17.7}, {"member": "SbEt3", "ωB97M-V": -42.9, "PBE0-D3(BJ)": -37.6, "r²SCAN-D4": -50.0, "ωB97M(2)": -43.4, "CCSD(T)": -36.5}, {"member": "BiEt3", "ωB97M-V": -35.9, "PBE0-D3(BJ)": -30.9, "r²SCAN-D4": -43.2, "ωB97M(2)": -36.8, "CCSD(T)": -29.8}], "agreement": {"margin": 4.0, "all methods": {"on_each_member's_sign": {"agree": 10, "disagree": 0}, "on_each_pair's_order": {"agree": 42, "disagree": 0, "too_close_to_tell": 3}}, "PBE0-D3(BJ) against ωB97M-V": {"on_each_member's_sign": {"agree": 10, "disagree": 0}, "on_each_pair's_order": {"agree": 42, "disagree": 0, "too_close_to_tell": 3}, "mean_difference": 5.45, "mean_absolute_difference_as_percent_of_the_mean_size": 5.5, "mean_absolute_difference_in_changes_between_members_as_percent_of_their_mean_size": 3.5}, "r²SCAN-D4 against ωB97M-V": {"on_each_member's_sign": {"agree": 10, "disagree": 0}, "on_each_pair's_order": {"agree": 42, "disagree": 0, "too_close_to_tell": 3}, "mean_difference": -4.23, "mean_absolute_difference_as_percent_of_the_mean_size": 5.3, "mean_absolute_difference_in_changes_between_members_as_percent_of_their_mean_size": 6.5}, "ωB97M(2) against ωB97M-V": {"on_each_member's_sign": {"agree": 10, "disagree": 0}, "on_each_pair's_order": {"agree": 42, "disagree": 0, "too_close_to_tell": 3}, "mean_difference": -1.67, "mean_absolute_difference_as_percent_of_the_mean_size": 2.1, "mean_absolute_difference_in_changes_between_members_as_percent_of_their_mean_size": 3.2}, "CCSD(T) against ωB97M-V": {"on_each_member's_sign": {"agree": 10, "disagree": 0}, "on_each_pair's_order": {"agree": 43, "disagree": 0, "too_close_to_tell": 2}, "mean_difference": 2.6, "mean_absolute_difference_as_percent_of_the_mean_size": 3.6, "mean_absolute_difference_in_changes_between_members_as_percent_of_their_mean_size": 5.8}}}, {"quantity": "the saddle point's enthalpy over the separate reactants at 298 K, in kJ/mol", "methods_and_checks": ["Single points, in Gaussian bases, on PBE0-D3(BJ) structures, with shared vibrational and spin–orbit terms. CCSD(T) is in a triple-zeta basis, with MP2's correction to quadruple zeta. A member may never have been made. The check that follows covers only the members that are marked as within it. A check on 9 measured activation energies (of β-hydride elimination from alkyls of B, Al and Ga, and of the decay of SiH4, Si2H6 and GeH4) missed its marks, as only 5 gave a saddle in PBE0. With ωB97M-V added for such saddles, 9 of the same cases give one, and ωB97M-V is off by a mean of 10 kJ/mol (6.3%), and most on Si2H6, whose saddle lies under its products. Its changes between like molecules are 83% off, and too few are clear for a verdict. Any complex of the two reactants isn't calculated here. Where a Lewis acid meets a base such as NH3 or H2O, the barrier from their complex can be higher by 100 kJ/mol or more."], "members": [{"member": "ScEt3", "note": "The saddle lies below the separate reactants, which first bind to each other.", "ωB97M-V": -75.0, "PBE0-D3(BJ)": -81.2, "r²SCAN-D4": -84.7, "ωB97M(2)": -77.0, "CCSD(T)": -78.4}, {"member": "LaEt3", "note": "The saddle lies below the separate reactants, which first bind to each other.", "ωB97M-V": -65.3, "PBE0-D3(BJ)": -63.5, "r²SCAN-D4": -68.0, "ωB97M(2)": -64.1, "CCSD(T)": -63.7}, {"member": "BEt3", "ωB97M-V": 86.9, "PBE0-D3(BJ)": 75.5, "r²SCAN-D4": 71.8, "ωB97M(2)": 88.4, "CCSD(T)": 88.5}, {"member": "AlEt3", "note": "The saddle lies below the separate reactants, which first bind to each other.", "ωB97M-V": -16.0, "PBE0-D3(BJ)": -24.5, "r²SCAN-D4": -34.8, "ωB97M(2)": -11.7, "CCSD(T)": -12.8}, {"member": "GaEt3", "ωB97M-V": 42.7, "PBE0-D3(BJ)": 34.2, "r²SCAN-D4": 22.6, "ωB97M(2)": 44.0, "CCSD(T)": 45.3}, {"member": "InEt3", "ωB97M-V": 33.5, "PBE0-D3(BJ)": 26.6, "r²SCAN-D4": 12.2, "ωB97M(2)": 34.6, "CCSD(T)": 37.0}, {"member": "PEt3", "ωB97M-V": 303.7, "PBE0-D3(BJ)": 294.4, "r²SCAN-D4": 278.8, "ωB97M(2)": 309.2, "CCSD(T)": 312.6}, {"member": "AsEt3", "ωB97M-V": 259.7, "PBE0-D3(BJ)": 248.3, "r²SCAN-D4": 234.3, "ωB97M(2)": 266.0, "CCSD(T)": 271.5}, {"member": "SbEt3", "ωB97M-V": 184.2, "PBE0-D3(BJ)": 173.7, "r²SCAN-D4": 160.8, "ωB97M(2)": 189.3, "CCSD(T)": 193.9}, {"member": "BiEt3", "ωB97M-V": 159.8, "PBE0-D3(BJ)": 149.4, "r²SCAN-D4": 135.3, "ωB97M(2)": 164.0, "CCSD(T)": 169.1}], "agreement": {"margin": 4.0, "all methods": {"on_each_member's_sign": {"agree": 10, "disagree": 0}, "on_each_pair's_order": {"agree": 45, "disagree": 0}}, "PBE0-D3(BJ) against ωB97M-V": {"on_each_member's_sign": {"agree": 10, "disagree": 0}, "on_each_pair's_order": {"agree": 45, "disagree": 0}, "mean_difference": -8.13, "mean_absolute_difference_as_percent_of_the_mean_size": 6.9, "mean_absolute_difference_in_changes_between_members_as_percent_of_their_mean_size": 2.5}, "r²SCAN-D4 against ωB97M-V": {"on_each_member's_sign": {"agree": 10, "disagree": 0}, "on_each_pair's_order": {"agree": 45, "disagree": 0}, "mean_difference": -18.6, "mean_absolute_difference_as_percent_of_the_mean_size": 15.2, "mean_absolute_difference_in_changes_between_members_as_percent_of_their_mean_size": 5.2}, "ωB97M(2) against ωB97M-V": {"on_each_member's_sign": {"agree": 10, "disagree": 0}, "on_each_pair's_order": {"agree": 45, "disagree": 0}, "mean_difference": 2.85, "mean_absolute_difference_as_percent_of_the_mean_size": 2.6, "mean_absolute_difference_in_changes_between_members_as_percent_of_their_mean_size": 1.9}, "CCSD(T) against ωB97M-V": {"on_each_member's_sign": {"agree": 10, "disagree": 0}, "on_each_pair's_order": {"agree": 45, "disagree": 0}, "mean_difference": 4.88, "mean_absolute_difference_as_percent_of_the_mean_size": 4.5, "mean_absolute_difference_in_changes_between_members_as_percent_of_their_mean_size": 3.5}}}]}